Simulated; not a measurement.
{"formula": "Sr", "space_group": "Fm-3m", "property": "the elastic constants, and the bulk, shear and Young's moduli", "method": {"name": "small strains, starting from the crystal as relaxed in AM05", "program": "VASP 6.6.1", "run_in": "AM05", "as_run": ["VASP strained the relaxed crystal, in AM05."], "in_general": "The cell is strained slightly along each independent direction, its atoms are relaxed, and the elastic constants are read from the stresses, in the ground state's own method and magnetic order. The moduli are Hill's means for a dense polycrystal at 0 K. They say how a perfect crystal gives at first, and nothing of when it yields or breaks. Our DFT code, VASP or ABINIT gives the forces and stresses, and our own scripts fit the constants to them. Outside our DFT code they also relax the atoms, and they correct VASP's stress for its cutoff."}, "notes": ["VASP strained the relaxed crystal, in AM05."], "caution": "Some of these results are doubtful; see the notes after them.", "structure": {"cell": {"a": 5.978}, "sites": [["Sr", "4a", 0, 0, 0]], "relaxed_in": "AM05", "starting_structure": "a measured one from the Crystallography Open Database"}, "values": {"bulk_modulus_in_GPa": 12, "shear_modulus_in_GPa": 7, "Young's_modulus_in_GPa": 17}, "notes_on_the_results": {"notes": ["Elastic constants in GPa (atoms relaxed under strains of about 2%): C₁₁ = 14.7, C₁₂ = 10.2, C₄₄ = 14.0.", "A polycrystal, by Hill's mean: bulk modulus 11.7 GPa, shear modulus 6.9 GPa, Young's modulus 17.3 GPa, Poisson's ratio 0.25. The crystal is so anisotropic that the mean is only a rough guide, since Reuss's and Voigt's bounds put the shear modulus between 4.5 and 9.3 GPa."]}, "run_times": {"this_calculation": ["The learned potential PET-OMat, finite-difference Hessian to precondition DFT's relaxation, 2 runs (1 atom): 1 s each on 4 vCPUs (Intel Xeon).", "VASP, AM05 relaxation in a fixed cell for the elastic constants, 2 runs (1 atom, 19×19×19 k-mesh, 1 step): 43 to 49 s each on 16 vCPUs (Intel Xeon).", "Together these used 25 vCPU-minutes."]}}